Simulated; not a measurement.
{"formula": "Y2MgSe", "space_group": "R-3m", "property": "Bader charges", "method": {"name": "r²SCAN+rVV10, with Bader's analysis of the density", "program": "our DFT code", "known_error": "In our tests on over 100 crystals, our DFT code's and VASP's mean charges of an element differed by 0.01 e in the median, and by about 0.3 e at most, in perchlorates, where our DFT code's match a calculation with all the electrons."}, "notes": ["A Bader charge is not an oxidation state: in a salt it's usually smaller, and in an alloy it also counts how the atoms share the space.", "Our own script averages the atoms' charges, and gives any maximum of the density on a bond between two like atoms of a non-metal or metalloid to those atoms.", "Electrons between the atoms, as in an electride, count as an atom's unless the density has a maximum there."], "structure": {"cell": {"a": 3.863, "c": 25.051}, "sites": [["Y", "6c", 0, 0, 0.2368], ["Mg", "3a", 0, 0, 0], ["Se", "3b", 0, 0, 0.5]], "relaxed_in": "r²SCAN+rVV10", "starting_structure": "a calculated one from the Alexandria database"}, "values": {"mean_charges_e": {"Y": 1.33, "Mg": -1.03, "Se": -1.63}, "mean_basin_volumes_Å3": {"Y": 20.7, "Mg": 36.7, "Se": 29.9}}, "ground_state": {"method": "r²SCAN+rVV10", "program": "our DFT code", "energy_above_hull_meV_per_atom": 87, "magnetic_order": "none"}, "run_times": {"this_property": ["Our DFT code, r²SCAN+rVV10 single point with Bader charges (4 atoms, 2,646 k-points): 5 s on 16 vCPUs (AMD EPYC)."]}}